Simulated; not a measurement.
{"formula": "Lu3Cu4Si4", "space_group": "Immm", "property": "plasma frequency and Fermi velocity", "method": {"name": "r²SCAN", "program": "The DFT code and BoltzTraP2 26.3.1", "known_error": "In our tests on 28 metals, its plasma frequencies missed the measured ones by 13% in the median and were mostly too high, most of all in the magnets Fe and FeSn, at 1.7 and 2.6 times the measured."}, "notes": ["BoltzTraP2 interpolated the bands from 520 irreducible k-points. The sums over the Fermi surface are at 300 K, without spin–orbit coupling. The plasma frequency is Drude's, unscreened. All electrons are taken to have one mean free path λ, which isn't calculated. Correlations that make electrons heavier are left out."], "values": {"plasma_frequency_eV": 3.35, "rms_fermi_velocity_1e5_m_per_s": 5.94, "resistivity_times_mean_free_path_1e-16_ohm_m2": 28.3, "lowest_plasma_frequency_eV": 2.55, "highest_plasma_frequency_eV": 4.16, "resistivity_times_mean_free_path_along_best_axis_1e-16_ohm_m2": 20.2, "resistivity_times_mean_free_path_along_worst_axis_1e-16_ohm_m2": 46.7}, "structure": {"cell": {"a": 4.036, "b": 6.45, "c": 13.369}, "sites": [["Lu", "2a", 0, 0, 0], ["Lu", "4j", 0.5, 0, 0.3716], ["Cu", "8l", 0, 0.3081, 0.3297], ["Si", "4h", 0, 0.1866, 0.5], ["Si", "4i", 0, 0, 0.2165]], "relaxed_in": "r²SCAN", "starting_structure": "a calculated one from the Materials Project"}, "ground_state": {"method": "r²SCAN", "program": "dft", "energy_above_hull_meV_per_atom": 0, "magnetic_order": "none"}, "notes_on_the_results": {"notes": ["The plasma frequency is 4.16 eV along a, 3.13 along b and 2.55 along c, with a root mean square of 3.35. On their own k-mesh, these sums have 0.19 states per eV and atom at the Fermi level.", "The resistivity times λ is 20.2 × 10⁻¹⁶ Ω m² along a, 28.5 along b and 46.7 along c, with a harmonic mean of 28.3."]}, "run_times": {"this_property": ["r²SCAN single point with band energies, 5 runs (11 atoms, 240 k-points): from 9 s (bands at 77 k-points) to 20 s (bands at 320 k-points) on 16 vCPUs (AMD EPYC), summing to 81 s.", "BoltzTraP2, band interpolation and Boltzmann transport, 3 runs (11 atoms, 4 bands): from 6 s (210 irreducible k-points) to 9 s (520 irreducible k-points) on 4 vCPUs (Intel Xeon), summing to 22 s.", "Together these used 23 vCPU-minutes."]}}